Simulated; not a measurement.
{"conductor": "Mo (bcc)", "boundary": "Σ3 (22-1)/(001)[1-10] asymmetric tilt boundary", "disorientation_deg": 60.0, "series": ["The resistance of grain boundaries in Mo (bcc): the misorientation of the (111) twin, on other planes through [1-10]", "The resistance of the Σ3 (22-1)/(001)[1-10] asymmetric tilt boundary in cubic conductors"], "method": "Landauer transmission at zero bias between two semi-infinite perfect crystals, from plane-wave PAW DFT in our DFT code, in r²SCAN, PBEsol and LAK (the meta-GGA of Lebeda, Aschebrock and Kümmel), all on one structure. The junction's potential comes from a slab of 98 atoms, with about 15 Å or more of each crystal, k-points that span 38 Å or more, a Gaussian smearing of 0.1 eV and no search for lower electronic states. The program then solved that slab again with Fermi–Dirac occupations at 300 K, on k-points that it chose for an error of 1% in the resistance (126 inequivalent ones in r²SCAN, where the table of runs counts the first run's). Each crystal's potential comes from a bulk run of its own. The plane waves fade out smoothly around 450 eV in r²SCAN, 300 eV in PBEsol and 570 eV in LAK. The conductance per area, G, is averaged over the electrons' energies at 300 K, with the atoms at rest, and is summed over 584 inequivalent k-points in r²SCAN, which the program refined. With G₁ and G₂ the perfect crystals' ballistic conductances, the specific resistance is 1/G − (1/G₁ + 1/G₂)/2, a formula that takes the arriving electrons' directions to be randomised. 1 fΩ m² is 10⁻¹⁵ Ω m².", "structure_found_by": "The clean boundary is flat, ordered and at 0 K. 2,176 trials on interatomic potentials, ranked by the learned potential PET-MAD, proposed its forms. r²SCAN relaxed the best in a periodic bicrystal, whose boundaries are about 14 Å apart, and this is the lowest that ended soundly, or the simplest that ties with it. It was then set between two perfect crystals at r²SCAN's lattice, which were held at the offset of that bicrystal's grains, and r²SCAN relaxed the 21 Å between them again, in a slab with about 7 Å or more of each.", "tests": "On 15 ordered grain boundaries in 11 conductors, 25 Å of each crystal in the slab changed the resistance by at most 0.5%. Relaxing a region about 10 Å thicker around each of those boundaries changed its resistance by at most 2%. As a second code, SIESTA with TBtrans repeated 200 of our smaller ordered boundaries in PBEsol, on the same structures and by the same formula. Of those, 95 had a guest, and 183 were drawn at random. It gave no result on 2 more. Our DFT code's whole resistance differed from SIESTA's by a median 1.3%, and by at most 20%.", "lab_check": "This method missed its lab check. As a share of what measured polycrystals show for each boundary crossed, which is itself uncertain by up to twofold, the median resistance of clean coincidence boundaries was about 90% in Al, 20% in Cu and 20% in Ni. Against less certain measurements it was about 50% in Au and 80% in Mo. Aluminium's coherent twin resisted 9 times as much as in its one measurement, in each of two programs. Earlier studies by this method missed too, as real boundaries in bulk metals resisted more than the calculated ones.", "doubts": ["Some of these results are doubtful; see the notes after them."], "results": {"r²SCAN": {"specific_resistance_fOhm_m2": 0.965, "conductance_per_fOhm_m2": 0.5596, "perfect_crystal's_ballistic_conductance_per_fOhm_m2": {"lower grain": 1.2, "upper grain": 1.24}, "percent_of_channels_reflected": {"lower grain": 53.2, "upper grain": 54.8}, "percent_that_must_reflect_for_want_of_a_channel_at_the_same_wavevector_of_this_cell": {"lower grain": 10.0, "upper grain": 13.0}, "program's_estimate_of_the_k_sum's_error_in_the_conductance_percent": 0.7}, "PBEsol": {"specific_resistance_fOhm_m2": 0.933, "conductance_per_fOhm_m2": 0.5784, "perfect_crystal's_ballistic_conductance_per_fOhm_m2": {"lower grain": 1.24, "upper grain": 1.27}, "percent_of_channels_reflected": {"lower grain": 53.3, "upper grain": 54.6}, "percent_that_must_reflect_for_want_of_a_channel_at_the_same_wavevector_of_this_cell": {"lower grain": 10.0, "upper grain": 13.0}, "program's_estimate_of_the_k_sum's_error_in_the_conductance_percent": 0.7}, "LAK": {"specific_resistance_fOhm_m2": 1.01, "conductance_per_fOhm_m2": 0.536, "perfect_crystal's_ballistic_conductance_per_fOhm_m2": {"lower grain": 1.15, "upper grain": 1.2}, "percent_of_channels_reflected": {"lower grain": 53.4, "upper grain": 55.2}, "percent_that_must_reflect_for_want_of_a_channel_at_the_same_wavevector_of_this_cell": {"lower grain": 9.0, "upper grain": 13.0}, "program's_estimate_of_the_k_sum's_error_in_the_conductance_percent": 0.7}}, "range_across_methods_as_percent_of_their_mean": 8.2, "resistivity_that_one_such_boundary_across_a_line_every_10_nm_would_add_uOhm_cm": {"r²SCAN": 9.65, "PBEsol": 9.33, "LAK": 10.1}, "copper_calculated_likewise": {"boundary": "Σ5 (210)[001] symmetric tilt boundary", "specific_resistance_fOhm_m2": {"r²SCAN": 0.142, "PBEsol": 0.14, "LAK": 0.146}, "this_boundary's_over_that": {"r²SCAN": 6.8, "PBEsol": 6.7, "LAK": 6.9}}, "the_boundary": {"about": "In r²SCAN, for the clean boundary in the periodic bicrystal. A bond joins atoms within 3.8 Å. An atom is disturbed if its neighbours lie, as a root mean square, over a tenth of the shortest bond from their places in either grain.", "lattice_constants_A": [3.151, 3.151, 3.151], "energy_J_m2": 1.408, "excess_volume_A3_per_A2": 0.15, "repeat's_area_A2": 29.8, "the_boundary's_plane_is": "no mirror or glide plane", "disturbed_atoms_per_nm2": 30.2, "net_bonds_missing_per_nm2": 13.4, "shortest_distances_A": {"bicrystal": {"Mo–Mo": 2.48}, "bulk": {"Mo–Mo": 2.73}}}, "its_electrons": {"method": "r²SCAN", "percent_reflected_at_0.15_eV_below_the_Fermi_level_at_it_and_0.15_eV_above": [53, 54, 54], "least_and_most_Bader_charge_e": {"between_the_crystals": {"Mo": [-0.13, 0.06]}, "in_the_lower_crystal": {"Mo": 0.01}}}, "structure": {"repeat_in_the_plane_A": [[4.4559, 0.0, 0.0], [2.2279, 6.6838, 0.0]], "lower_crystal": {"fills_the_heights_below_A": 3.674, "vectors_A": [[-4.4559, 0.0, 0.0], [2.2279, -6.6838, 0.0], [-2.2279, 1.4853, 0.5251]], "atoms_A": [["Mo", 5.57, 5.941, 6.562]]}, "atoms_between_A": [["Mo", 5.57, 5.201, 3.935], ["Mo", 1.114, -0.003, 4.464], ["Mo", 3.342, 1.483, 4.977], ["Mo", 1.114, 2.96, 5.509], ["Mo", 3.342, 4.448, 6.031], ["Mo", 5.57, 5.935, 6.561], ["Mo", 1.114, 0.74, 7.079], ["Mo", 3.342, 2.22, 7.612], ["Mo", 5.57, 3.714, 8.137], ["Mo", 3.342, 5.196, 8.663], ["Mo", 3.342, -0.003, 9.19], ["Mo", 1.114, 1.482, 9.713], ["Mo", 3.342, 2.977, 10.218], ["Mo", 5.57, 4.449, 10.767], ["Mo", 3.342, 5.942, 11.283], ["Mo", 3.342, 0.717, 11.798], ["Mo", 1.114, 2.223, 12.337], ["Mo", 3.342, 3.767, 12.809], ["Mo", 5.57, 5.178, 13.407], ["Mo", 3.342, 6.609, 13.948], ["Mo", 3.342, 1.723, 14.263], ["Mo", 3.342, 4.303, 15.599], ["Mo", 1.114, 2.061, 15.682], ["Mo", 5.57, 6.445, 15.787], ["Mo", 5.57, 4.244, 17.184], ["Mo", 3.342, 6.489, 17.22], ["Mo", 3.342, 2.045, 17.224], ["Mo", 1.114, 2.037, 18.794], ["Mo", 3.342, 4.258, 18.8], ["Mo", 5.57, 6.488, 18.82], ["Mo", 5.57, 4.252, 20.35], ["Mo", 3.342, 6.479, 20.366], ["Mo", 3.342, 2.031, 20.367], ["Mo", 3.342, 4.262, 21.957], ["Mo", 1.114, 2.035, 21.947], ["Mo", 5.57, 6.492, 21.958], ["Mo", 3.342, 6.485, 23.514], ["Mo", 5.57, 4.257, 23.511], ["Mo", 3.342, 2.028, 23.515]], "upper_crystal": {"fills_the_heights_above_A": 24.309, "vectors_A": [[-2.2279, -2.2279, 0.0], [2.2279, -2.2279, 0.0], [0.0, 2.2279, 1.5754]], "atoms_A": [["Mo", 3.342, 2.031, 20.371]]}}, "notes_on_the_results": {"doubts": ["In r²SCAN: the program didn't reach its target for the k-points.", "In the transmission's longer slab r²SCAN leaves a force of 0.12 eV/Å on a relaxed atom."]}, "run_times": ["r²SCAN relaxation between two leads, in our DFT code (64 atoms): 12 s on one H200.", "r²SCAN transmission in our DFT code (98 atoms): 129 s on one H200.", "PBEsol transmission in our DFT code (98 atoms): 232 s on one H200.", "LAK transmission in our DFT code (98 atoms): 2,606 s on one H200."]}